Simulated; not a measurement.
{"series": "GaN with 4 X on cation sites and 4 Ti on cation sites, in a cell of 48 formula units, as a film at 0% strain", "what_changes": "the element X", "about": "These values are gathered from the members' own records, and the series may have further members that aren't given here. A pair of members is compared in the methods that have both. The methods disagree on it if two put it in opposite orders, each by more than any stated margin, and it's otherwise too close to tell if one is within that margin. Signs are counted likewise. A percentage is null where the mean size is within the margin. Agreement between methods doesn't show that they're right.", "quantities": [{"quantity": "the wurtzite phase's gap, in eV", "methods_and_checks": ["DFT, from structures that the learned potential PET-MAD proposed. Each semilocal functional has its own relaxations, and any other method is a single point on those of r²SCAN+rVV10. A film is a bulk cell, strained from its own composition's stress-free wurtzite phase. The gap counts a defect's level. The nearest checks against measurements follow. The HSE06 gap, against AlScN, AlBN, AlYN and ZnMgO films: 12% off on 13 values (mark 10%); the changes are 39% off; 7 of 8 go the right way. This missed our marks."], "members": [{"member": "Mg", "r²SCAN+rVV10": 2.09, "r²SCAN": 2.1, "PBEsol": 1.8, "LDA": 1.76, "HSE06": 2.98}, {"member": "Ca", "r²SCAN+rVV10": 2.03, "r²SCAN": 2.04, "PBEsol": 1.72, "LDA": 1.72, "HSE06": 2.98}, {"member": "Zn", "r²SCAN+rVV10": 1.88, "r²SCAN": 1.9, "PBEsol": 1.61, "LDA": 1.56, "HSE06": 2.79}], "agreement": {"margin": 0.03, "all methods": {"on_each_member's_sign": {"agree": 3, "disagree": 0}, "on_each_pair's_order": {"agree": 2, "disagree": 0, "too_close_to_tell": 1}}, "r²SCAN against r²SCAN+rVV10": {"on_each_member's_sign": {"agree": 3, "disagree": 0}, "on_each_pair's_order": {"agree": 3, "disagree": 0}, "mean_difference": 0.0133, "mean_absolute_difference_as_percent_of_the_mean_size": 0.7, "mean_absolute_difference_in_changes_between_members_as_percent_of_their_mean_size": 4.8}, "PBEsol against r²SCAN+rVV10": {"on_each_member's_sign": {"agree": 3, "disagree": 0}, "on_each_pair's_order": {"agree": 3, "disagree": 0}, "mean_difference": -0.29, "mean_absolute_difference_as_percent_of_the_mean_size": 14.5, "mean_absolute_difference_in_changes_between_members_as_percent_of_their_mean_size": 19.0}, "LDA against r²SCAN+rVV10": {"on_each_member's_sign": {"agree": 3, "disagree": 0}, "on_each_pair's_order": {"agree": 3, "disagree": 0}, "mean_difference": -0.32, "mean_absolute_difference_as_percent_of_the_mean_size": 16.0, "mean_absolute_difference_in_changes_between_members_as_percent_of_their_mean_size": 9.5}, "HSE06 against r²SCAN+rVV10": {"on_each_member's_sign": {"agree": 3, "disagree": 0}, "on_each_pair's_order": {"agree": 2, "disagree": 0, "too_close_to_tell": 1}, "mean_difference": 0.917, "mean_absolute_difference_as_percent_of_the_mean_size": 45.8, "mean_absolute_difference_in_changes_between_members_as_percent_of_their_mean_size": 28.6}}}, {"quantity": "the barrier to uniform reversal by the layered hexagonal structure, in meV per formula unit", "methods_and_checks": ["DFT, from structures that the learned potential PET-MAD proposed. Each semilocal functional has its own relaxations, and any other method is a single point on those of r²SCAN+rVV10. A film is a bulk cell, strained from its own composition's stress-free wurtzite phase. A barrier is its top over the starting state, so it leaves out the larger climb from any lower structure on the way. Barriers have no measured values. The nearest checks against measurements follow, for r²SCAN+rVV10. The steepest slope of a uniform reversal's energy against its polarisation, in stress-free cells, against alloy films' coercive fields: 4.0 times as large on 9 values (mark 50%). This missed our marks. In clamped AlScN it's 6 times. Films switch by nuclei and moving walls. That slope's relative changes, against those of coercive fields: the changes are 39% off; 12 of 14 go the right way. This met our marks."], "members": [{"member": "Mg", "r²SCAN+rVV10": 456.0, "r²SCAN": 454.4, "PBEsol": 432.1, "LDA": 450.8, "HSE06": 461.2}, {"member": "Ca", "r²SCAN+rVV10": 457.4, "r²SCAN": 455.7, "PBEsol": 429.7, "LDA": 447.1, "HSE06": 465.2}, {"member": "Zn", "r²SCAN+rVV10": 466.5, "r²SCAN": 463.1, "PBEsol": 441.1, "LDA": 462.3, "HSE06": 471.8}], "agreement": {"margin": 2.0, "all methods": {"on_each_member's_sign": {"agree": 3, "disagree": 0}, "on_each_pair's_order": {"agree": 2, "disagree": 1}}, "r²SCAN against r²SCAN+rVV10": {"on_each_member's_sign": {"agree": 3, "disagree": 0}, "on_each_pair's_order": {"agree": 2, "disagree": 0, "too_close_to_tell": 1}, "mean_difference": -2.23, "mean_absolute_difference_as_percent_of_the_mean_size": 0.5, "mean_absolute_difference_in_changes_between_members_as_percent_of_their_mean_size": 17.1}, "PBEsol against r²SCAN+rVV10": {"on_each_member's_sign": {"agree": 3, "disagree": 0}, "on_each_pair's_order": {"agree": 2, "disagree": 0, "too_close_to_tell": 1}, "mean_difference": -25.7, "mean_absolute_difference_as_percent_of_the_mean_size": 5.6, "mean_absolute_difference_in_changes_between_members_as_percent_of_their_mean_size": 36.2}, "LDA against r²SCAN+rVV10": {"on_each_member's_sign": {"agree": 3, "disagree": 0}, "on_each_pair's_order": {"agree": 2, "disagree": 0, "too_close_to_tell": 1}, "mean_difference": -6.57, "mean_absolute_difference_as_percent_of_the_mean_size": 1.4, "mean_absolute_difference_in_changes_between_members_as_percent_of_their_mean_size": 58.1}, "HSE06 against r²SCAN+rVV10": {"on_each_member's_sign": {"agree": 3, "disagree": 0}, "on_each_pair's_order": {"agree": 2, "disagree": 0, "too_close_to_tell": 1}, "mean_difference": 6.1, "mean_absolute_difference_as_percent_of_the_mean_size": 1.3, "mean_absolute_difference_in_changes_between_members_as_percent_of_their_mean_size": 24.8}}}, {"quantity": "the barrier on the lowest free path found, in meV per formula unit", "methods_and_checks": ["DFT, from structures that the learned potential PET-MAD proposed. Each semilocal functional has its own relaxations, and any other method is a single point on those of r²SCAN+rVV10. A film is a bulk cell, strained from its own composition's stress-free wurtzite phase. A barrier is its top over the starting state, so it leaves out the larger climb from any lower structure on the way. On a free path the rows of atoms needn't reverse in step, so its barrier depends on the cell's size. The main method is r²SCAN+rVV10. The other methods have only the saddle that is highest in the main one. Barriers have no measured values. The nearest checks against measurements follow, for r²SCAN+rVV10. The steepest slope of a uniform reversal's energy against its polarisation, in stress-free cells, against alloy films' coercive fields: 4.0 times as large on 9 values (mark 50%). This missed our marks. In clamped AlScN it's 6 times. Films switch by nuclei and moving walls. That slope's relative changes, against those of coercive fields: the changes are 39% off; 12 of 14 go the right way. This met our marks."], "members": [{"member": "Mg", "r²SCAN+rVV10": 103.8, "r²SCAN": 98.2, "PBEsol": 96.9, "LDA": 103.3, "HSE06": 95.9}, {"member": "Ca", "r²SCAN+rVV10": 93.9, "r²SCAN": 88.9, "PBEsol": 87.1, "LDA": 93.1, "HSE06": 87.6}, {"member": "Zn", "r²SCAN+rVV10": 105.8, "r²SCAN": 99.9, "PBEsol": 98.6, "LDA": 105.6, "HSE06": 97.4}], "agreement": {"margin": 2.0, "all methods": {"on_each_member's_sign": {"agree": 3, "disagree": 0}, "on_each_pair's_order": {"agree": 2, "disagree": 0, "too_close_to_tell": 1}}, "r²SCAN against r²SCAN+rVV10": {"on_each_member's_sign": {"agree": 3, "disagree": 0}, "on_each_pair's_order": {"agree": 2, "disagree": 0, "too_close_to_tell": 1}, "mean_difference": -5.5, "mean_absolute_difference_as_percent_of_the_mean_size": 5.4, "mean_absolute_difference_in_changes_between_members_as_percent_of_their_mean_size": 7.6}, "PBEsol against r²SCAN+rVV10": {"on_each_member's_sign": {"agree": 3, "disagree": 0}, "on_each_pair's_order": {"agree": 2, "disagree": 0, "too_close_to_tell": 1}, "mean_difference": -6.97, "mean_absolute_difference_as_percent_of_the_mean_size": 6.9, "mean_absolute_difference_in_changes_between_members_as_percent_of_their_mean_size": 3.4}, "LDA against r²SCAN+rVV10": {"on_each_member's_sign": {"agree": 3, "disagree": 0}, "on_each_pair's_order": {"agree": 2, "disagree": 0, "too_close_to_tell": 1}, "mean_difference": -0.5, "mean_absolute_difference_as_percent_of_the_mean_size": 0.5, "mean_absolute_difference_in_changes_between_members_as_percent_of_their_mean_size": 5.0}, "HSE06 against r²SCAN+rVV10": {"on_each_member's_sign": {"agree": 3, "disagree": 0}, "on_each_pair's_order": {"agree": 2, "disagree": 0, "too_close_to_tell": 1}, "mean_difference": -7.53, "mean_absolute_difference_as_percent_of_the_mean_size": 7.4, "mean_absolute_difference_in_changes_between_members_as_percent_of_their_mean_size": 17.6}}}, {"quantity": "the polarisation that reverses by the layered hexagonal structure, in μC/cm²", "methods_and_checks": ["DFT, from structures that the learned potential PET-MAD proposed. Each semilocal functional has its own relaxations, and any other method is a single point on those of r²SCAN+rVV10. A film is a bulk cell, strained from its own composition's stress-free wurtzite phase. The nearest checks against measurements follow, for r²SCAN+rVV10. The polarisation, against the remanent one of AlScN, AlBN, AlYN, AlGdN, GaScN and ZnMgO films: 7% off on 15 values (mark 10%); the changes are 37% off; 6 of 6 go the right way. This met our marks."], "members": [{"member": "Mg", "r²SCAN+rVV10": 130.9, "r²SCAN": 130.4, "PBEsol": 130.6, "LDA": 133.2}, {"member": "Ca", "r²SCAN+rVV10": 127.7, "r²SCAN": 127.2, "PBEsol": 127.4, "LDA": 129.9}, {"member": "Zn", "r²SCAN+rVV10": 131.8, "r²SCAN": 131.2, "PBEsol": 131.6, "LDA": 134.3}], "agreement": {"margin": 0.3, "all methods": {"on_each_member's_sign": {"agree": 3, "disagree": 0}, "on_each_pair's_order": {"agree": 3, "disagree": 0}}, "r²SCAN against r²SCAN+rVV10": {"on_each_member's_sign": {"agree": 3, "disagree": 0}, "on_each_pair's_order": {"agree": 3, "disagree": 0}, "mean_difference": -0.533, "mean_absolute_difference_as_percent_of_the_mean_size": 0.4, "mean_absolute_difference_in_changes_between_members_as_percent_of_their_mean_size": 2.4}, "PBEsol against r²SCAN+rVV10": {"on_each_member's_sign": {"agree": 3, "disagree": 0}, "on_each_pair's_order": {"agree": 3, "disagree": 0}, "mean_difference": -0.267, "mean_absolute_difference_as_percent_of_the_mean_size": 0.2, "mean_absolute_difference_in_changes_between_members_as_percent_of_their_mean_size": 2.4}, "LDA against r²SCAN+rVV10": {"on_each_member's_sign": {"agree": 3, "disagree": 0}, "on_each_pair's_order": {"agree": 3, "disagree": 0}, "mean_difference": 2.33, "mean_absolute_difference_as_percent_of_the_mean_size": 1.8, "mean_absolute_difference_in_changes_between_members_as_percent_of_their_mean_size": 7.3}}}]}